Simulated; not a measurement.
{"formula": "MgIn4GeSe8", "space_group": "R3m", "property": "relaxed structure and formation energy", "method": {"name": "r²SCAN+rVV10", "program": "dft"}, "notes": ["A learned potential took the relaxation's first steps, and DFT finished it. No distortion of lower symmetry was looked for, except any that an order of spins or orbitals brings, so the crystal may be unstable against one.", "The hull is built from a list of measured and predicted phases of these elements, in the same method. Most of those were relaxed by a learned potential and then loosely by DFT, which in a few left the potential's cell as it was.", "The states at the Fermi level are averaged over about 0.1 eV.", "A label such as In1 counts that element's sites, in the structure's order.", "Our list of phases has no other structure of this formula, so none was compared."], "values": {"formation_energy_eV_per_atom": -0.688, "energy_above_hull_meV_per_atom": 54, "cohesive_energy_eV_per_atom": 3.41, "band_gap_eV": 0.0, "states_at_fermi_level_per_eV_per_atom": 0.08, "unenhanced_sommerfeld_coefficient_mJ_per_K2_per_mol_of_atoms": 0.18, "density_g_per_cm3": 5.42, "volume_Å3_per_atom": 26.0, "magnetic_order": "none", "dimensions_of_bonding": 3, "is_polar": true, "nearest_neighbours_Å": {"Mg–Se": 2.57, "In–Se": 2.59, "Ge–Se": 2.73}, "neighbours": {"Mg": "4 Se (3 at 2.57 and 1 at 2.59 Å) [MgSe₄ tetrahedron]", "In1": "4 Se (3 at 2.59 and 1 at 2.70 Å) [InSe₄ tetrahedron, angles 105 to 114°]", "In2": "6 Se at 2.71 to 2.81 Å [InSe₆ octahedron, angles 85 to 94°]", "Ge": "6 Se (3 at 2.73 and 3 at 2.79 Å) [GeSe₆ octahedron, angles 84 to 93°]", "Se1": "4 In (1 at 2.70 and 3 at 2.81 Å)", "Se2": "1 Mg at 2.59 Å and 3 In at 2.75 Å", "Se3": "1 Mg at 2.57 Å, 2 In at 2.71 Å and 1 Ge at 2.73 Å", "Se4": "3 In (1 at 2.59 and 2 at 2.78 Å) and 1 Ge at 2.79 Å"}, "shortest_distances_of_other_pairs_Å": {"In–Ge": 3.84, "In–In": 3.96}, "lowest_mixture_of_other_formulas": [{"formula": "MgIn2Se4", "space_group": "P-1", "share_of_atoms": 0.5, "formation_energy_eV_per_atom": -0.918, "structure_is_from": "the Materials Project"}, {"formula": "InGeSe3", "space_group": "P-31m", "share_of_atoms": 0.238, "formation_energy_eV_per_atom": -0.517, "structure_is_from": "OQMD"}, {"formula": "In2Se3", "space_group": "I4_1/amd", "share_of_atoms": 0.238, "formation_energy_eV_per_atom": -0.674, "structure_is_by_analogy": true}, {"formula": "Ge", "share_of_atoms": 0.024}], "energy_above_that_mixture_meV_per_atom": 54}, "structure": {"cell": {"a": 8.076, "c": 19.335}, "sites": [["Mg", "3a", 0, 0, 0], ["In", "3a", 0, 0, 0.2367], ["In", "9b", 0.1701, 0.8299, 0.4534], ["Ge", "3a", 0, 0, 0.6272], ["Se", "3a", 0, 0, 0.3763], ["Se", "3a", 0, 0, 0.866], ["Se", "9b", 0.1592, 0.8408, 0.7086], ["Se", "9b", 0.179, 0.821, 0.2022]], "relaxed_in": "r²SCAN+rVV10", "before_relaxation": {"source": "a calculated one from the Alexandria database", "space_group": "R3m", "cell": {"a": 8.193, "c": 19.649}, "sites": [["Mg", "3a", 0, 0, 0], ["In", "3a", 0, 0, 0.2367], ["In", "9b", 0.1703, 0.8297, 0.4529], ["Ge", "3a", 0, 0, 0.6265], ["Se", "3a", 0, 0, 0.3767], ["Se", "3a", 0, 0, 0.8655], ["Se", "9b", 0.1586, 0.8414, 0.7082], ["Se", "9b", 0.1797, 0.8203, 0.2018]]}}, "notes_on_the_results": {"notes": ["Through its 4 Se, Mg shares corners with 9 In and 3 Ge. Through its 4 Se, In1 shares corners with 9 In (In–Se–In 119 to 122°) and 3 Ge. Through its 6 Se, In2 shares edges with 4 In and 2 Ge, and corners with 3 Mg and 3 In (In–Se–In 119 to 122°). Through its 6 Se, Ge shares edges with 6 In, and corners with 3 Mg and 3 In.", "The formation energy is relative to hcp Mg, fcc In, diamond Ge and trigonal Se.", "No moments survive from a start with parallel spins.", "It has no gap, as the valence and conduction bands overlap, by at least 0.40 eV."], "on_the_method": {"known_error": "On compounds with a large volume per atom in our tests, it missed measured formation enthalpies by 0.06 eV per atom and volumes by 1.7% on average. Its competing phases and elements may have used any of our builds. Put on one zero, their energies agreed within 0.13 meV per atom in nine of ten, but about one magnetic run in fifty ended in another state."}}, "run_times": {"relaxation_and_ground_state": ["The learned potential PET-MAD, first guess at the structure, which DFT may not use (14 atoms): 16 s on 4 vCPUs (AMD EPYC).", "r²SCAN+rVV10 single point, 2 runs (14 atoms): 17 s (108 k-points, light settings) and 21 s (3×3×3 k-mesh, spin-polarised) on 4 vCPUs (AMD EPYC).", "r²SCAN+rVV10 single point, 2 runs (14 atoms): 11 s (108 k-points, spin-polarised, light settings) and 18 s (7×7×7 k-mesh) on 16 vCPUs (AMD EPYC).", "r²SCAN+rVV10 relaxation (14 atoms, 5×5×5 k-mesh, 6 steps): 18 s on 16 vCPUs (AMD EPYC).", "r²SCAN+rVV10 single point with band energies, 4 runs (14 atoms, 5×5×5 k-mesh): from 12 s (bands at 18 k-points) to 33 s (bands at 248 k-points) on 16 vCPUs (AMD EPYC), summing to 81 s.", "Together these used 38 vCPU-minutes."]}}